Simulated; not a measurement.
{"formula": "Sr2ScRh4As3", "space_group": "P-4m2", "property": "optical response and colour of a metal", "method": {"name": "r²SCAN", "program": "dft", "known_error": "In our tests on 21 metals, its reflectance near 633 nm missed the measured one by 4 percentage points in the median, but by 19 to 28 in copper, TiN and AuAl₂, and in an earlier test by 38 in VN."}, "notes": ["The spectrum is that of independent particles, without local fields or spin–orbit coupling. The free electrons' damping isn't calculated, but taken as 0.1 eV. The transitions between bands are smeared by 0.1 eV, and their lifetimes, which would smooth peaks and dips, are left out.", "A reflectance is a flat surface's at normal incidence, and the colour is that of its mirror reflection in daylight. They and ε are means over polarisations. The film is free-standing and has that mean ε, and the sunlight is AM1.5G. The sphere is far smaller than the wavelength, and a value for a range is a mean over photon energy. The dip is the lowest clear local minimum from 390 to 750 nm, and its place is only rough.", "The lowest plasmon is taken as the first energy at which ε₁ rises through zero with an ε₂ under 2, or under 5 if that zero is sharp. The strongest peak of energy loss can lie far higher. Over 8 eV ε₁ often grazes zero, so the plasmon can be many eV wide, and another zero could have counted. Its energy hasn't been tested against measurement."], "values": {"unscreened_plasma_energy_of_free_electrons_eV": 2.71, "least_unscreened_plasma_energy_over_polarisations_eV": 2.64, "polarisation_of_plasmon_and_onset": "none, as they are those of the mean ε", "lowest_plasmon_eV": 14.77, "interband_onset_eV": null, "reflectance_percent": {"450 nm": 44, "550 nm": 41, "633 nm": 46, "650 nm": 45}, "permittivity_at_633_nm": {"ε1": 2.8, "ε2": 13}, "dip_in_reflectance": {"wavelength_nm": 560, "reflectance_percent": 41}, "interband_ε2": {"0.5 eV": 45, "0.75 eV": 47, "1 eV": 30, "1.25 eV": 17, "1.5 eV": 13, "2 eV": 12, "3 eV": 14, "5 eV": 6.7}, "colour_CIELAB": {"L*": 72, "a*": 5, "b*": -2, "C*": 5}, "sunlight_absorbed_by_an_opaque_piece_percent": 51, "daylight_through_a_10_nm_film_percent": 34, "width_of_hyperbolic_range_eV": 0.0, "absorption_of_a_small_sphere_in_water_um2_per_um3": {"400 to 700 nm": 15, "700 to 1350 nm": 7.3}, "mean_interband_ε2_from_800_to_2500_nm": 29}, "structure": {"cell": {"a": 4.164, "c": 10.932}, "sites": [["Sr", "2g", 0, 0.5, 0.2597], ["Sc", "1a", 0, 0, 0], ["Rh", "1c", 0.5, 0.5, 0.5], ["Rh", "1d", 0, 0, 0.5], ["Rh", "2g", 0, 0.5, 0.8547], ["As", "1b", 0.5, 0.5, 0], ["As", "2g", 0, 0.5, 0.6286]], "relaxed_in": "r²SCAN", "starting_structure": "a calculated one from the Alexandria database"}, "ground_state": {"method": "r²SCAN", "program": "dft", "energy_above_hull_meV_per_atom": 57, "magnetic_order": "none"}, "notes_on_the_results": {"notes": ["The free electrons' plasma energy is 2.71 eV (2.6 across c and 2.9 along c). The mean ε₁ first rises through zero at 0.51 eV, but with an ε₂ of 50 that is too damped to count as a plasmon. The lowest zero that is sharp, or has little loss, is the plasmon at 14.77 eV.", "Up to 8 eV, the mean ε₂ of the transitions between bands has a local peak of 15 at 2.9 eV. It is already over 1 at 0.3 eV, the lowest energy that is looked at, so no onset is given. A clear window, in which it stays under 1 just above the plasmon, is looked for only where the plasmon lies under 5 eV.", "At 633 nm, by axis, ε is 9.0 + 11i across c and −9.4 + 17i along c. Depending on the polarisation, it reflects 38% across c and 64% along c, a contrast of 27 points by the unrounded values.", "Between 0.5 and 5 eV, a small sphere of it in water absorbs with its most prominent peak at 2.13 eV, where its cross-section for each volume is 17 μm² per μm³ and ε is −3.3 + 6.8i for the polarisation that absorbs most. By 5 eV that cross-section has risen further, to 58. The sphere's plasmon needs ε₁ near −3.5 and a small ε₂.", "From 1.19 eV to 2.20 eV, ε₁ is negative for one polarisation and positive for another, and that is the widest of several such stretches. But to count as hyperbolic it has to be larger in size than ε₂ in both, and no such range is 0.05 eV wide. Within that stretch it comes nearest at 2.04 eV, where ε is 10 + 11i across c and −8.8 + 9.7i along c."]}, "run_times": {"this_property": ["r²SCAN single point with independent-particle optics (10 atoms, 324 k-points, 162-point k-mesh for the optics, 165 bands, k·p interpolation between the k-points): 93 s on 4 vCPUs (AMD EPYC)."]}}